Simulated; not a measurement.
{"formula": "MgTe", "space_group": "P6_3mc", "property": "lattice thermal conductivity", "of": {"temperature_K": 600}, "method": {"name": "the phonons' Boltzmann equation with three-phonon, four-phonon and isotope scattering, and wave-like tunnelling between branches, on forces from r²SCAN+rVV10", "program": "The DFT code, phono3py 4.13 and FourPhonon 1.3, with our own scripts for the force constants", "known_error": "In our tests near 300 K, some in PBEsol, crystals that were too anharmonic for this method or had imaginary modes came out at 0.3 to 4 times the measured value."}, "notes": ["Wavevectors q are in the reciprocal axes of the conventional cell.", "The values leave out spin–orbit coupling.", "The remaining notes are on the crystal's structure and ground state.", "The gap in r²SCAN+rVV10 is typically 20 to 30% too narrow, by our tests.", "With spin–orbit coupling a gap in r²SCAN+rVV10 is usually too narrow, so it needn't be nearer the real one than the gap without."], "caution": "Some of these results are doubtful; see the notes after them.", "structure": {"cell": {"a": 4.559, "c": 7.426}, "sites": [["Mg", "2b", "1/3", "2/3", 0], ["Te", "2b", "1/3", "2/3", 0.3762]], "relaxed_in": "r²SCAN+rVV10", "starting_structure": "a measured one from the Crystallography Open Database"}, "values": {"conductivity_W_per_m_K": null}, "ground_state": {"method": "r²SCAN+rVV10", "program": "dft", "energy_above_hull_meV_per_atom": 0, "magnetic_order": "none"}, "notes_on_the_results": {"notes": ["The conductivity isn't settled at 600 K, since in displacements as large as thermal motion's the cubic forces are 31.8% of the harmonic ones, and we trust this perturbation theory only up to 30%. The fitted force constants give no imaginary phonon.", "The solution itself came to 5.51 W/(m K), as a mean over directions. That and the figures below may be far off, and count as no values. In our tests, crystals that were too anharmonic mostly came out at 0.4 to 0.9 times their measured conductivities, but CuI at 4 times. The force constants were fitted to the forces in 108 randomly displaced supercells, with Born charges found by perturbation theory with r²SCAN.", "By direction, the solution came to 5.18 W/(m K) in the plane of a and b, and 6.19 along c.", "The heat capacity is 1.22 MJ/(m³ K). In displacements as large as classical thermal motion's, the cubic forces are 32% of the harmonic ones. The strongest bonds set that figure, which says little of a loosely held atom. Over all the modes, most of which carry little heat, the phonons' widths are on average 2.8% of their frequencies, and would be 1.1% without four-phonon scattering. Four-phonon collisions make 35% of the scattering of those that carry the heat.", "Half of the heat is carried by phonons below 34 cm⁻¹, and nine tenths below 78, in a spectrum that reaches 290 and whose widest gap runs from 121 to 231. Half is carried by free paths of over 46 nm, in modes that hold 1.6% of the heat capacity. Half is carried by phonons that are faster than 1.8 km/s, and half by those that live longer than 24 ps. These medians follow whichever modes still carry the heat, so more scattering can raise them.", "By frequency, in steps of 10 cm⁻¹ from zero, the shares of the heat are 3, 25, 17, 11, 9, 12, 8, 6, 3 and 2%, with 3% above 100. By branch, counted from the lowest at each wavevector, the first 6 carry 20, 28, 26, 10, 14 and 2%, and the other 6 together 1%.", "These are the 8 modes with the largest shares of the heat on this mesh of 3,971 wavevectors, each with its number of equivalent wavevectors, its frequency, speed and lifetime, and their joint share: branch 3 at q = (1/19, 0, 0), ×6, 17 cm⁻¹, 3.8 km/s, 300 ps, 6.6%; branch 3 at q = (1/19, 0, 1/11), ×12, 23 cm⁻¹, 3.7 km/s, 150 ps, 5.4%; branch 2 at q = (1/19, 0, 1/11), ×12, 12 cm⁻¹, 2.2 km/s, 370 ps, 4.9%; branch 3 at q = (0, 0, 1/11), ×2, 17 cm⁻¹, 4.2 km/s, 400 ps, 3.7%; branch 1 at q = (1/19, 0, 1/11), ×12, 11 cm⁻¹, 1.7 km/s, 190 ps, 1.5%; branch 1 at q = (1/19, 1/19, 1/11), ×12, 15 cm⁻¹, 1.9 km/s, 200 ps, 1.5%; branch 2 at q = (1/19, 0, 0), ×6, 8 cm⁻¹, 1.8 km/s, 260 ps, 1.3%; branch 1 at q = (1/19, 0, 0), ×6, 8 cm⁻¹, 1.8 km/s, 250 ps, 1.2%. The modes nearest Γ also stand for the longer waves that the mesh misses, so their shares, and those of the lowest frequencies, depend on the mesh. The four-phonon rates are sampled at random, so the lifetime and share of a mode that is scattered mostly that way can be far off.", "It would be 60% higher without four-phonon scattering, 2% higher with one isotope of each element, and 1% lower by relaxation times, which treat every collision as resisting the flow. Tunnelling between modes gives 1% of it, or 0.06 W/(m K), which is left out of the shares of the heat above. Tunnelling isn't calculated again for any figure in grains, with one isotope or without four-phonon scattering. Our own correction for the longest sound waves, which phono3py's mesh samples poorly, gives 10% of the conductivity. In grains of 100 nm, whose walls scatter every phonon, it is 3.08 W/(m K), or 56% as much.", "A separate calculation of its harmonic spectrum, by frozen waves, found no imaginary mode at its own wavevectors."]}, "run_times": {"this_property": ["Drawing of randomly displaced supercells: 1 s on 4 vCPUs (AMD EPYC).", "r²SCAN+rVV10 single point, 54 runs: from 12 s (20 atoms, 16 k-points) to 36 s (32 atoms, 2×2×2 k-mesh) on 16 vCPUs, summing to 20 min.", "r²SCAN+rVV10 single point, 58 runs: from 29 s (16 atoms, 2×2×2 k-mesh) to 1.8 min (32 atoms, 4 k-points) on 4 vCPUs, summing to 63 min.", "r²SCAN DFPT permittivity and Born charges with their ground state (4 atoms, 75 k-points, 600-point k-mesh for the field's response in a reduced basis): 2.5 min on 4 vCPUs (Intel Xeon).", "phono3py and FourPhonon, phonon Boltzmann transport with three-phonon scattering and randomly sampled four-phonon processes, after a fit of force constants to given forces (4 atoms, 3,971 three-phonon q-points): 4.1 min on 16 vCPUs (Intel Xeon).", "Together these used 11 vCPU-hours."]}}